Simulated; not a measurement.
{"material": "amorphous Al₉₅Zr₅ oxide", "nominal_atomic_percent": {"Al": 37.62, "O": 60.4, "Zr": 1.98}, "how_its_cells_were_made": "The learned potential PET-MAD-S 1.6 cooled 6 melts of about 101 atoms (starting temperature 3200 to 3300 K) at 70 to 73 K/ps, with its pressure corrected to DFT's, to 45% of their starting temperature, and then to 300 K in a few ps. VASP, in r²SCAN+rVV10 without spin, then relaxed each glass's atoms and volume at 0 K. Springs kept the hot anions from pairing. So fast a quench leaves more disorder than a real glass has, and the composition may really crystallise or unmix.", "cell": "Number 6 of 6. One cell's values scatter about the glass's.", "atoms_in_the_cell": {"Al": 38, "O": 61, "Zr": 2}, "structure": {"method": "A learned potential's quench, last relaxed in r²SCAN+rVV10 by our DFT code.", "cubic_cell_side_angstrom": 10.476, "positions_angstrom": {"Al": [[4.88, 8.06, 8.29], [1.91, 1.56, 7.16], [2.74, 6.74, 0.01], [7.77, 6.91, 8.26], [10.29, 3.05, 1.81], [7.87, 5.63, 5.32], [0.98, 9.65, 0.53], [9.26, 0.16, 1.66], [7.15, 10.04, 7.62], [9.03, 8.34, 6.13], [3.81, 3.2, 9.07], [4.86, 3.5, 1.67], [0.92, 1.59, 4.4], [2.16, 6.48, 4.86], [9.12, 5.43, 2.38], [3.19, 3.63, 5.06], [3.84, 8.79, 5.29], [7.41, 3.47, 0.7], [2.69, 5.76, 7.57], [2.41, 1.98, 1.33], [0.3, 7.64, 8.66], [4.13, 0.12, 7.79], [5.99, 3.78, 4.34], [1.72, 5.52, 2.38], [6.62, 2.36, 8.24], [8.71, 8.01, 0.54], [3.68, 9.48, 0.42], [6.07, 6.02, 10.0], [1.12, 4.35, 9.88], [10.25, 5.08, 7.27], [4.49, 1.12, 3.73], [6.44, 9.37, 2.29], [5.27, 5.07, 7.15], [10.4, 8.06, 3.06], [7.43, 1.62, 2.99], [1.28, 9.38, 6.25], [8.6, 2.86, 5.71], [9.31, 10.47, 4.81]], "O": [[3.78, 2.97, 0.32], [1.04, 1.94, 2.7], [8.85, 1.95, 1.79], [1.05, 2.96, 0.48], [9.53, 6.44, 8.25], [8.88, 4.32, 1.04], [1.3, 5.67, 0.54], [9.12, 4.54, 6.02], [7.6, 6.96, 10.16], [6.55, 7.85, 3.13], [6.3, 4.88, 5.7], [8.47, 0.16, 3.33], [2.23, 8.07, 5.71], [7.96, 5.36, 3.64], [4.7, 9.15, 6.77], [8.18, 9.91, 6.13], [5.31, 3.54, 8.22], [5.16, 4.68, 3.07], [2.01, 2.38, 5.55], [0.15, 9.51, 2.12], [6.02, 0.46, 3.09], [8.37, 0.04, 8.75], [5.99, 4.65, 0.56], [6.71, 8.39, 8.17], [3.68, 10.25, 4.38], [10.47, 3.97, 8.59], [3.72, 2.21, 2.55], [2.5, 4.88, 4.0], [0.67, 10.4, 4.97], [3.3, 1.78, 8.21], [2.45, 10.36, 7.05], [9.73, 1.83, 4.93], [4.88, 8.91, 1.54], [9.36, 7.12, 1.95], [1.25, 5.72, 6.43], [2.28, 8.4, 0.46], [4.29, 6.6, 7.41], [0.18, 4.56, 2.73], [2.65, 4.52, 8.92], [1.23, 6.96, 3.39], [10.46, 8.63, 7.19], [4.22, 9.52, 9.22], [6.55, 5.66, 8.31], [10.27, 0.52, 0.16], [3.35, 6.13, 1.66], [7.9, 9.48, 1.16], [7.99, 7.01, 6.36], [3.63, 4.54, 6.47], [0.31, 1.39, 7.68], [5.85, 0.8, 7.81], [4.7, 2.63, 4.8], [2.49, 0.33, 0.69], [4.0, 7.19, 4.42], [4.57, 6.95, 9.89], [1.92, 6.95, 8.75], [8.03, 2.35, 7.24], [9.61, 8.5, 4.54], [6.42, 2.67, 1.94], [7.37, 2.7, 4.43], [10.21, 8.43, 10.11], [7.54, 2.53, 9.73]], "Zr": [[4.97, 6.75, 2.79], [9.43, 1.58, 9.04]]}}, "density": {"method": "The volume that VASP's r²SCAN+rVV10 gave after the learned potential's quench.", "known_error": "It was 4% from the measured density (root mean square) in 45 oxide glasses and dense films.", "g_per_cm3": 3.15}, "thermal_conductivity": {"method": "Calculated by the harmonic theory of Allen and Feldman, in r²SCAN+rVV10 without spin, by our plane-wave PAW DFT code. That relaxed the cell's atoms again at its volume, to 0.003 eV/Å, and found its force constants by perturbation theory, at 500 eV and Γ. They were interpolated to 4×4×4 wavevectors, with the long-ranged forces of the Born charges. A mode's diffusivity sums its couplings to the others by the heat flux, and we gave that sum's delta function a Gaussian's standard deviation of 1.5 meV, which is four spacings of the lower half of the modes. The modes have Bose–Einstein statistics, and the structure is frozen at every temperature. Anharmonicity, the long free paths of sound waves, any electrons' heat and a film's interfaces are left out.", "known_error": "It usually reads low, and it failed its check on films. For about 55 bulk oxide glasses at room temperature, it gave a median 0.8 of the measured value, and 0.65 to 1.1 for eight in ten. About a quarter of those were measured as diffusivities, which we multiplied by our own heat capacities. For 19 oxide and nitride films the median was 0.8 too, but that range was 0.5 to 1.6, and it predicted the changes between one laboratory's films no better than assuming none. In–Zn and In–Ga–Zn oxides read 0.45 to 0.75, and no oxide of Hf or Zr could be checked. Other temperatures are nearly unchecked, and the cold values can be much lower still, as Si₃N₄'s was at 100 K.", "at_300_k_w_per_m_k": 1.44, "along_x_y_and_z_at_300_k_w_per_m_k": [1.54, 1.41, 1.36], "by_temperature_w_per_m_k": {"100 K": 0.554, "150 K": 0.877, "200 K": 1.12, "250 K": 1.31, "300 K": 1.44, "400 K": 1.61, "500 K": 1.71, "600 K": 1.77}}, "dielectric_response": {"method": "Perturbation theory in r²SCAN+rVV10 by our DFT code, on a shifted 2×2×2 mesh, with the ions' part from the harmonic modes at Γ. One soft mode can dominate that part in a cell.", "known_error": "These weren't themselves checked against measurements. In 356 oxide cells both constants were a median 2% above those of a method in VASP, whose static constant erred by about 25% against measured oxides. That one was 1.6 to 1.8 times too high for five of nine films with much La or Zr, and only 0.4 to 0.6 of the four highest measured constants, those of Nb₂O₅, SrTa₂O₆, LaLuO₃ and a bismuth borate.", "electronic_dielectric_constant": 2.82, "static_dielectric_constant": 7.73, "mean_born_charges_e": {"Al": 2.74, "O": -1.85, "Zr": 4.31}}, "run_times": ["r²SCAN+rVV10 relaxation, perturbation theory with a field and Allen–Feldman sums in our DFT code (101 atoms): 310 s on 16 vCPUs (AMD EPYC)."]}